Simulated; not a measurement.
{"formula": "Y2IrPdGa4", "space_group": "Amm2", "property": "relaxed structure and formation energy", "method": {"name": "r²SCAN", "program": "dft", "known_error": "On alloys and other crystals with few anions or none in our tests, it missed measured formation enthalpies by 0.05 eV per atom and volumes by 1.5% on average. Its competing phases and elements may have used any of our builds. Put on one zero, their energies agreed within 0.13 meV per atom in nine of ten, but about one magnetic run in fifty ended in another state."}, "notes": ["A learned potential took the relaxation's first steps, and DFT finished it. No distortion of lower symmetry was looked for, except any that an order of spins or orbitals brings, so the crystal may be unstable against one.", "The values with spin–orbit coupling rest on a further run, with no atom moved. All the others leave it out.", "The hull is built from a list of measured and predicted phases of these elements, in the same method. Most of those were relaxed by a learned potential and then loosely by DFT, which in a few left the potential's cell as it was.", "In our tests the cohesive energies of 22 transition metals missed by 0.4 eV per atom on average, and a compound carries its elements' errors in proportion.", "The states at the Fermi level are averaged over about 0.1 eV.", "A label such as Y1 counts that element's sites, in the structure's order.", "The formation energy is relative to hcp Y (ferromagnetic in r²SCAN, unlike the real metal; the moments lower that metal by about 40 meV per Y atom), fcc Ir, fcc Pd (ferromagnetic in r²SCAN, unlike the real metal; the moments lower that metal by about 10 meV per Pd atom) and α-Ga.", "Our list of phases has no other structure of this formula, so none was compared."], "structure": {"cell": {"a": 6.622, "b": 4.336, "c": 10.167}, "sites": [["Y", "2a", 0, 0, 0], ["Y", "2b", 0.5, 0, 0.1666], ["Ir", "2a", 0, 0, 0.2872], ["Pd", "2b", 0.5, 0, 0.8794], ["Ga", "4c", 0.195, 0, 0.7158], ["Ga", "4c", 0.3045, 0, 0.4497]], "relaxed_in": "r²SCAN", "before_relaxation": {"source": "a calculated one from the Open Quantum Materials Database", "space_group": "Amm2", "cell": {"a": 6.735, "b": 4.342, "c": 10.241}, "sites": [["Y", "2a", 0, 0, 0], ["Y", "2b", 0.5, 0, 0.1584], ["Ir", "2a", 0, 0, 0.286], ["Pd", "2b", 0.5, 0, 0.8729], ["Ga", "4c", 0.1971, 0, 0.7136], ["Ga", "4c", 0.3035, 0, 0.4438]]}}, "values": {"formation_energy_eV_per_atom": -0.845, "energy_above_hull_meV_per_atom": 9, "cohesive_energy_eV_per_atom": 4.7, "band_gap_eV": 0.0, "states_at_fermi_level_per_eV_per_atom": 0.48, "unenhanced_sommerfeld_coefficient_mJ_per_K2_per_mol_of_atoms": 1.13, "density_g_per_cm3": 8.59, "volume_Å3_per_atom": 18.24, "magnetic_order": "none", "formation_energy_with_spin_orbit_eV_per_atom": -0.843, "band_gap_with_spin_orbit_eV": 0.0, "states_at_fermi_level_with_spin_orbit_per_eV_per_atom": 0.49, "dimensions_of_bonding": 3, "is_polar": true, "nearest_neighbours_Å": {"Ga–Ga": 2.58, "Ir–Ga": 2.61, "Pd–Ga": 2.62, "Y–Ir": 2.92, "Y–Pd": 2.92}, "neighbours": {"Y1": "3 Ir (1 at 2.92 and 2 at 3.06 Å), 10 Ga (4 at 3.00, 2 at 3.16 and 4 at 3.34 Å), 2 Pd at 3.53 Å and 2 Y at 3.72 Å", "Y2": "3 Pd (1 at 2.92 and 2 at 3.06 Å), 10 Ga (4 at 3.00, 2 at 3.16 and 4 at 3.35 Å), 2 Ir at 3.53 Å and 2 Y at 3.72 Å", "Ir": "6 Ga (2 at 2.61 and 4 at 2.63 Å) and 3 Y (1 at 2.92 and 2 at 3.06 Å)", "Pd": "6 Ga at 2.62 Å and 3 Y (1 at 2.92 and 2 at 3.06 Å)", "Ga1": "2 Ga at 2.58 and 2.80 Å, 1 Pd at 2.62 Å, 2 Ir at 2.63 Å and 5 Y (2 at 3.00, 1 at 3.16 and 2 at 3.34 Å) [2 more Ga at 3.30 Å]", "Ga2": "2 Ga at 2.59 and 2.80 Å, 1 Ir at 2.61 Å, 2 Pd at 2.62 Å and 5 Y (2 at 3.00, 1 at 3.16 and 2 at 3.35 Å) [2 more Ga at 3.30 Å]"}, "lowest_mixture_of_other_formulas": [{"formula": "YPdGa2", "space_group": "Cmcm", "share_of_atoms": 0.5, "formation_energy_eV_per_atom": -0.857, "structure_is_from": "the Materials Project"}, {"formula": "Y2Ir3Ga5", "space_group": "Ibam", "share_of_atoms": 0.312, "formation_energy_eV_per_atom": -0.843, "structure_is_from": "Alexandria"}, {"formula": "Y3IrGa5", "space_group": "P-62m", "share_of_atoms": 0.125, "formation_energy_eV_per_atom": -0.837, "structure_is_by_analogy": true}, {"formula": "Y6Ir5Ga7", "space_group": "P6_3/mcm", "share_of_atoms": 0.062, "formation_energy_eV_per_atom": -0.924, "structure_is_by_analogy": true}], "energy_above_that_mixture_meV_per_atom": 9}, "notes_on_the_results": {"notes": ["The relaxed crystal is itself among the listed phases, one from OQMD.", "No lower state came from starting with parallel spins."]}, "run_times": {"relaxation_and_ground_state": ["The learned potential PET-MAD, first guess at the structure, which DFT may not use (8 atoms): 10 s on 4 vCPUs (AMD EPYC).", "r²SCAN single point, 5 runs (8 atoms): from 13 s (240 k-points, light settings) to 33 s (600 k-points) on 4 vCPUs (AMD EPYC), summing to 1.9 min.", "r²SCAN relaxation, 2 runs (8 atoms): 15 s (300 k-points, 6 steps) and 15 s (600 k-points, 4 steps) on 16 vCPUs (AMD EPYC).", "r²SCAN single point with band energies (8 atoms, 288 k-points, bands at 262 k-points): 15 s on 16 vCPUs (AMD EPYC).", "r²SCAN single point with density of states (8 atoms, 144 k-points, 1,152-point k-mesh for the density of states): 31 s on 4 vCPUs (AMD EPYC).", "r²SCAN+SOC single point with density of states (8 atoms, 144 k-points, 1,152-point k-mesh for the density of states): 31 s on 16 vCPUs (AMD EPYC).", "Together these used 31 vCPU-minutes."]}}